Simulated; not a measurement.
{"formula": "Fr3NpF6", "space_group": "C2/m", "property": "magnetic ground state among collinear orders", "method": {"name": "r²SCAN+U (U = 1 eV on Np)", "program": "dft", "known_error": "Our tests don't give its error for the magnetic order of a compound of Np or Pu, and it can choose the wrong order, or give one to a crystal that really has none."}, "notes": ["The moments are spins alone, and a site's is that within a sphere whose radius is about 0.4 of its atom's shortest bond.", "The values with spin–orbit coupling rest on a further run, with no atom moved and the spins started along c. All the others leave it out. A small change in an actinide's spin doesn't show that the coupling matters little.", "Rough estimates, from structures that learned potentials relaxed, put some other structures of this formula higher, and DFT didn't calculate them.", "Nearly all the compounds of Fr from which the hull is built are copies of like elements' compounds, so a missing competing phase is likelier than usual.", "The moments on neptunium are the spins alone, without the orbital moment, which opposes the spin and is usually as large or larger. The real moments on neptunium, and their order, may be quite different, or they may vanish.", "With spin–orbit coupling a gap in r²SCAN+U is usually too narrow, so it needn't be nearer the real one than the gap without."], "caution": "Some of these results are doubtful; see the notes after them.", "values": {"magnetic_order": "ferromagnetic", "kind_of_order_is_decided_in_this_method": false, "net_moment_μB_per_formula_unit": 4.0, "magnetisation_T": 0.17, "site_moments_μB": {"Np": 3.44}, "with_spin_orbit": {"sizes_of_spin_moments_μB": {"Np": 3.32}, "net_spin_moment_μB_per_formula_unit": 3.88}, "without_it_on_the_same_k_points": {"sizes_of_spin_moments_μB": {"Np": 3.44}, "net_spin_moment_μB_per_formula_unit": 4.0}}, "structure": {"cell": {"a": 12.372, "b": 7.103, "c": 7.328, "beta": 124.08}, "sites": [["Fr", "2a", 0, 0, 0], ["Fr", "4i", 0.247, 0, 0.7291], ["Np", "2d", 0, 0.5, 0.5], ["F", "4i", 0.2899, 0, 0.1837], ["F", "8j", 0.0687, 0.2758, 0.3561]], "relaxed_in": "r²SCAN+U (U = 1 eV on Np)", "starting_structure": "a guess, made by putting other elements into another crystal's structure, with its cell estimated from like compounds, by learned potentials and a fit to DFT's volumes"}, "ground_state": {"method": "r²SCAN+U", "program": "dft", "energy_above_hull_meV_per_atom": 11}, "notes_on_the_results": {"notes": ["The magnetic order is undecided, since the lowest states are too close to rank with confidence. One of them has opposed spins and no net moment, and the values are for another. The spins lie 7.1 Å or more apart and hardly couple, so they would be paramagnetic at all but the lowest temperatures.", "This is the lowest state found from six collinear starts. With the full k-points, and relaxed only where that promised a gain, the best other state, in which the share of Np–Np pairs that are opposed is all at 7.10 Å, half at 7.13 Å and 2/3 at 7.33 Å, lies within 0.1 meV per Np of it.", "The electrons with a U may settle in several states, and this is the lowest that a search found in this cell."]}}